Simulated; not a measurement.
{"material": "amorphous SiO₂/largely crystalline HfO₂ with an oxide layer of 50% Mg and 50% Sc, at 10.9×10¹⁴ cations/cm²", "family": "thinner and thicker dipole layers between amorphous silica and largely crystalline hafnia", "design": {"dopant": "Sc", "codopant": "Mg", "share": 50, "cations": 12}, "added_cations_1e14_per_cm2": {"Mg": 5.44, "Sc": 5.44}, "method": "Learned potentials made this structure. NEP89 quenched the two films, and PET-MAD relaxed them, and then, with every mass set to 25 u, melted the middle of the stack at 5000 K, held it at 3200 K for 4.5 ps, cooled it to 1400 K in 9 ps and then to 100 K, and relaxed it. r²SCAN at 500 eV (PAW, Γ point, dipole correction) then relaxed it for up to 12 steps, towards 0.12 eV/Å. Atoms tagged 0 stayed where the potentials put them, and those tagged 2 moved as one body. The undoped stacks' and crystalline oxides' values were calculated beforehand in the DFT code, with the same PAW files. A threshold shift is the vacuum step of a blank, which is the same stack with a layer of HfO₂, less this stack's. The blank's layer has as many cations as this one. What HSE06 adds to the blank is taken from a blank with eight. No cell was tested for whether bonds still join the silica to the hafnia.", "check_against_measurements": "At this dose the method failed its check. With La, Al and Y, mean shifts from the blank were 0.37 V off, where predicting no shift gives 0.29, though the three came out in the measured order. From the stack with no layer, which wasn't the check's zero, they were 0.20 V off. The measured values were interpolated or scaled from other doses, and the other elements and quantities are unchecked at this one. Measured with Mg alone, in other stacks: −0.2 V (Ritzenthaler et al., ICICDT 2015) and −0.5 V (Sato et al., VLSI Symposium 2008), both at unknown doses. Measured with Sc alone, in other stacks: −0.05 V for a whole film of its oxide, with fixed charge taken out (Adachi et al., ECS Transactions 11(4), 157, 2007).", "limits": "There is no silicon channel, gate metal or fixed charge, and the layer was put at the interface by hand. The potentials have no explicit long-range electrostatics. PET-MAD's energies favour large dipoles more than r²SCAN's do, so it probably exaggerates differences between layers. The slab's free faces can set its gap. The melt's height is fixed by an assumed volume for each oxide, which the added thickness mostly repeats.", "note": "This is one small glass. Its step scatters from glass to glass by 0.6 to 1.2 V, depending on the layer, so only the mean of many is a prediction. A state's shares are as the DFT code divides it among the atoms, and another division would give other shares.", "zero_of_the_shifts": "The blank only adds HfO₂ to HfO₂, which should shift nothing, yet its vacuum step lies 0.41 ± 0.05 V from that of the stack with no layer, for an unknown cause. So the zero of these shifts is unsure by about that much, and those from the blank were mostly more negative than the measured ones.", "threshold_shift_of_all_cells_V": {"mean": -0.558, "standard_error": 0.078, "cells": 127, "mean_from_the_stack_with_no_layer": -0.146}, "r2SCAN": {"vacuum_step_hafnia_less_silica_eV": -0.794, "slab_gap_eV": 3.716, "highest_filled_state_shares": {"O": 0.93, "Si": 0.0, "Hf": 0.02, "Sc": 0.03, "Mg": 0.02}, "lowest_empty_state_shares": {"O": 0.22, "Si": 0.01, "Hf": 0.07, "Sc": 0.71, "Mg": 0.0}, "threshold_shift_V": -0.236, "largest_force_left_eV_per_angstrom": 0.104, "dopants": {"Mg": {"effective_coordination_number": 4.45, "oxygen_bond_angstrom": 2.046, "share_of_its_oxygens_on_Si": 0.5, "share_of_its_oxygens_on_Hf": 0.58}, "Sc": {"effective_coordination_number": 4.8, "oxygen_bond_angstrom": 2.087, "share_of_its_oxygens_on_Si": 0.46, "share_of_its_oxygens_on_Hf": 0.5}}, "Si_O_Si_bridges": 39, "oxygens_on_one_Si": 18, "O_O_bonds": 0}, "structure_from_the_learned_potentials": {"cell_angstrom": [10.5, 10.5, 29.0], "elements": "O Si O Si O O Si Si O Si O Si O O O O Si O O O O Si Si O O O Si O O O O O Si O O O O Si O O O O Si O O Si Si Si O O O Si O O Si O O O O O O Si Si O O O O O Si Si Si Si O Hf O O Hf O O O Hf Hf O O O Hf O Hf O Hf O O Hf O O O O Hf O O O O O Hf Hf O O Hf Hf O O Hf Hf O Hf O O Hf O O O O O O O O Hf O Hf O Hf O O O O O O Hf O O O Hf Hf Hf O Sc O O Mg O O Mg Sc O O O O Mg O Mg O Sc Sc O Sc Mg O O Mg Sc O", "tags": "001110000111110001010111100110010101011101101011111100110110000000000011112222222112121111212222121111112121222222222121111222211122121211112111111111111111111111111111111", "positions_angstrom": [[10.264, 2.8, 5.42], [2.263, 7.018, 6.964], [2.655, 4.539, 12.686], [7.848, 2.346, 14.036], [3.7, 6.516, 10.989], [3.798, 2.827, 8.209], [10.419, 5.594, 7.46], [8.931, 3.667, 5.929], [3.517, 6.931, 5.961], [6.327, 8.67, 12.141], [5.691, 9.421, 10.819], [3.921, 2.469, 9.797], [10.415, 3.965, 12.094], [2.246, 7.177, 14.3], [2.628, 7.058, 8.545], [5.298, 7.05, 7.785], [6.586, 6.3, 8.377], [10.185, 10.393, 13.752], [7.691, 7.498, 8.442], [8.817, 6.498, 10.536], [1.378, 5.684, 6.781], [1.208, 0.422, 13.864], [5.689, 4.385, 13.896], [9.251, 2.669, 10.036], [0.497, 0.189, 11.065], [4.754, 1.205, 6.268], [3.985, 2.627, 6.605], [7.685, 0.414, 10.073], [1.178, 6.459, 11.032], [5.816, 10.239, 8.238], [1.142, 0.468, 6.05], [6.783, 1.346, 14.713], [9.658, 3.0, 8.49], [6.204, 10.378, 17.864], [2.437, 2.69, 6.056], [5.212, 8.762, 13.281], [10.167, 6.987, 8.236], [7.398, 5.92, 11.072], [3.893, 3.979, 10.389], [7.191, 3.798, 13.896], [7.506, 3.908, 5.142], [2.079, 8.775, 10.448], [6.172, 0.161, 9.782], [3.308, 9.922, 7.36], [9.137, 2.482, 15.031], [5.055, 7.336, 6.198], [0.645, 9.556, 9.947], [9.075, 7.474, 9.298], [6.367, 5.701, 9.843], [7.841, 4.448, 11.542], [9.697, 8.822, 9.95], [3.863, 5.006, 11.626], [1.452, 8.335, 6.456], [1.031, 9.946, 8.457], [2.378, 7.114, 10.196], [4.719, 3.182, 14.484], [5.306, 8.948, 5.974], [2.694, 1.785, 10.637], [8.493, 2.072, 12.487], [5.923, 6.235, 5.332], [10.247, 4.506, 8.642], [1.723, 9.815, 7.035], [6.281, 4.722, 5.904], [6.855, 5.044, 7.393], [4.933, 3.802, 5.976], [8.547, 2.899, 7.312], [9.44, 5.187, 6.239], [0.447, 2.175, 7.905], [0.943, 2.064, 6.335], [4.836, 10.209, 6.933], [2.639, 0.612, 16.512], [9.04, 3.374, 11.521], [2.236, 5.432, 18.17], [8.821, 8.741, 14.28], [0.685, 6.454, 23.794], [0.68, 8.896, 23.856], [9.435, 2.508, 23.433], [2.431, 6.503, 21.835], [4.181, 6.453, 23.792], [2.432, 1.256, 21.851], [2.431, 7.749, 23.424], [4.141, 4.236, 18.212], [3.93, 10.245, 16.023], [9.431, 9.228, 22.042], [4.128, 7.568, 16.079], [5.934, 2.508, 23.433], [2.704, 2.961, 18.888], [6.098, 1.137, 19.397], [0.448, 2.504, 19.96], [2.428, 6.799, 19.72], [5.929, 6.507, 21.835], [7.75, 9.38, 12.656], [0.684, 5.09, 22.317], [2.432, 3.974, 22.036], [7.683, 8.896, 23.858], [0.682, 3.652, 23.852], [7.788, 2.445, 19.158], [9.432, 7.752, 23.426], [8.667, 10.062, 15.902], [5.895, 5.278, 18.174], [7.688, 5.38, 20.163], [2.244, 7.943, 17.753], [4.191, 0.498, 20.035], [9.484, 6.728, 19.64], [4.182, 10.342, 22.334], [0.688, 0.003, 20.201], [9.435, 6.504, 21.839], [0.795, 4.0, 18.715], [7.683, 10.344, 22.336], [5.934, 3.978, 22.038], [7.684, 1.21, 23.81], [2.433, 2.506, 23.434], [0.682, 10.342, 22.334], [9.436, 3.974, 22.034], [7.686, 5.09, 22.315], [0.686, 1.209, 23.81], [4.18, 8.894, 23.854], [9.323, 1.279, 19.78], [4.184, 1.208, 23.809], [7.752, 7.818, 15.729], [4.124, 5.24, 20.084], [9.627, 8.008, 17.944], [0.774, 5.3, 20.275], [5.933, 9.232, 22.046], [7.686, 3.653, 23.848], [5.933, 1.26, 21.851], [5.932, 7.75, 23.424], [1.274, 0.294, 15.601], [7.89, 8.909, 17.563], [7.674, 0.104, 20.225], [4.182, 5.09, 22.317], [2.431, 9.228, 22.043], [5.291, 2.508, 17.869], [9.433, 1.255, 21.853], [6.154, 7.758, 17.745], [7.68, 6.455, 23.788], [1.077, 4.953, 15.236], [2.278, 1.25, 19.808], [0.725, 7.788, 19.979], [4.24, 7.83, 19.56], [4.182, 3.651, 23.85], [9.914, 1.078, 16.26], [2.423, 6.456, 16.245], [6.071, 6.715, 19.668], [1.556, 1.986, 13.603], [4.372, 8.741, 17.716], [7.749, 7.885, 19.608], [2.154, 0.215, 17.985], [7.743, 4.29, 18.408], [0.052, 2.788, 17.171], [5.263, 4.768, 12.369], [8.924, 0.239, 11.516], [6.579, 6.203, 16.284], [3.079, 2.101, 16.158], [6.771, 7.094, 11.992], [9.596, 0.232, 18.078], [9.927, 7.266, 13.694], [1.584, 2.973, 11.851], [9.687, 5.15, 18.288], [2.617, 10.49, 11.402], [5.18, 1.472, 10.079], [2.662, 3.611, 14.798], [5.258, 1.689, 15.942], [2.433, 10.025, 13.31], [0.88, 6.089, 13.053], [9.694, 4.307, 16.016], [7.872, 4.777, 16.474], [5.618, 5.746, 14.684], [0.672, 9.162, 18.561], [3.681, 8.612, 14.392], [3.594, 4.784, 16.286]]}, "structure_after_r2SCAN": {"cell_angstrom": [10.5, 10.5, 29.0], "elements": "O Si O Si O O Si Si O Si O Si O O O O Si O O O O Si Si O O O Si O O O O O Si O O O O Si O O O O Si O O Si Si Si O O O Si O O Si O O O O O O Si Si O O O O O Si Si Si Si O Hf O O Hf O O O Hf Hf O O O Hf O Hf O Hf O O Hf O O O O Hf O O O O O Hf Hf O O Hf Hf O O Hf Hf O Hf O O Hf O O O O O O O O Hf O Hf O Hf O O O O O O Hf O O O Hf Hf Hf O Sc O O Mg O O Mg Sc O O O O Mg O Mg O Sc Sc O Sc Mg O O Mg Sc O", "tags": "001110000111110001010111100110010101011101101011111100110110000000000011112222222112121111212222121111112121222222222121111222211122121211112111111111111111111111111111111", "positions_angstrom": [[10.264, 2.8, 5.42], [2.263, 7.018, 6.964], [2.677, 4.547, 12.608], [7.821, 2.335, 13.932], [3.712, 6.565, 10.982], [3.798, 2.827, 8.209], [10.419, 5.594, 7.46], [8.931, 3.667, 5.929], [3.517, 6.931, 5.961], [6.346, 8.705, 12.066], [5.697, 9.463, 10.761], [3.956, 2.503, 9.783], [10.424, 3.982, 12.057], [2.265, 7.206, 14.132], [2.628, 7.058, 8.545], [5.298, 7.05, 7.785], [6.586, 6.3, 8.377], [10.182, 10.413, 13.575], [7.691, 7.498, 8.442], [8.805, 6.521, 10.534], [1.378, 5.684, 6.781], [1.21, 0.422, 13.68], [5.666, 4.356, 13.766], [9.27, 2.661, 10.024], [0.538, 0.23, 11.019], [4.754, 1.205, 6.268], [3.985, 2.627, 6.605], [7.721, 0.442, 10.005], [1.175, 6.423, 10.957], [5.816, 10.239, 8.238], [1.142, 0.468, 6.05], [6.759, 1.293, 14.527], [9.658, 3.0, 8.49], [6.218, 10.391, 17.632], [2.437, 2.69, 6.056], [5.267, 8.853, 13.224], [10.167, 6.987, 8.236], [7.385, 5.93, 11.06], [3.843, 4.034, 10.301], [7.167, 3.783, 13.804], [7.506, 3.908, 5.142], [2.077, 8.768, 10.435], [6.201, 0.206, 9.752], [3.308, 9.922, 7.36], [9.096, 2.481, 14.928], [5.055, 7.336, 6.198], [0.655, 9.559, 9.945], [9.078, 7.485, 9.296], [6.358, 5.697, 9.832], [7.855, 4.461, 11.497], [9.707, 8.832, 9.947], [3.87, 5.034, 11.557], [1.452, 8.335, 6.456], [1.031, 9.946, 8.457], [2.379, 7.117, 10.18], [4.698, 3.143, 14.308], [5.306, 8.948, 5.974], [2.738, 1.796, 10.597], [8.497, 2.083, 12.408], [5.923, 6.235, 5.332], [10.247, 4.506, 8.642], [1.723, 9.815, 7.035], [6.281, 4.722, 5.904], [6.855, 5.044, 7.393], [4.933, 3.802, 5.976], [8.547, 2.899, 7.312], [9.44, 5.187, 6.239], [0.447, 2.175, 7.905], [0.943, 2.064, 6.335], [4.836, 10.209, 6.933], [2.644, 0.594, 16.307], [9.05, 3.392, 11.488], [2.302, 5.455, 17.965], [8.838, 8.759, 14.134], [0.74, 6.477, 23.548], [0.734, 8.919, 23.61], [9.489, 2.531, 23.187], [2.485, 6.526, 21.59], [4.235, 6.476, 23.547], [2.486, 1.279, 21.606], [2.485, 7.772, 23.179], [4.185, 4.25, 17.989], [3.943, 10.236, 15.833], [9.486, 9.251, 21.797], [4.17, 7.562, 15.906], [5.988, 2.531, 23.188], [2.768, 2.977, 18.678], [6.148, 1.15, 19.166], [0.502, 2.529, 19.734], [2.466, 6.831, 19.5], [5.983, 6.53, 21.589], [7.784, 9.396, 12.511], [0.738, 5.114, 22.072], [2.486, 3.997, 21.79], [7.737, 8.919, 23.612], [0.737, 3.676, 23.606], [7.841, 2.458, 18.893], [9.486, 7.775, 23.18], [8.683, 10.085, 15.724], [5.932, 5.292, 17.939], [7.744, 5.387, 19.912], [2.276, 7.964, 17.546], [4.244, 0.51, 19.795], [9.544, 6.727, 19.394], [4.236, 10.366, 22.088], [0.733, 0.028, 19.971], [9.489, 6.527, 21.593], [0.87, 4.009, 18.489], [7.738, 10.367, 22.09], [5.988, 4.002, 21.793], [7.738, 1.234, 23.565], [2.487, 2.529, 23.188], [0.736, 10.366, 22.089], [9.49, 3.997, 21.788], [7.74, 5.113, 22.069], [0.74, 1.232, 23.564], [4.235, 8.917, 23.608], [9.376, 1.311, 19.549], [4.238, 1.231, 23.563], [7.769, 7.836, 15.548], [4.186, 5.256, 19.855], [9.681, 8.009, 17.706], [0.814, 5.324, 20.029], [5.988, 9.255, 21.8], [7.74, 3.676, 23.603], [5.987, 1.283, 21.606], [5.986, 7.773, 23.179], [1.29, 0.247, 15.409], [7.928, 8.914, 17.374], [7.728, 0.122, 19.971], [4.236, 5.113, 22.071], [2.486, 9.252, 21.797], [5.327, 2.517, 17.651], [9.487, 1.278, 21.607], [6.191, 7.775, 17.551], [7.735, 6.479, 23.543], [1.081, 4.985, 15.04], [2.326, 1.268, 19.579], [0.764, 7.812, 19.763], [4.286, 7.845, 19.346], [4.236, 3.674, 23.604], [9.955, 1.081, 16.076], [2.463, 6.474, 16.055], [6.116, 6.721, 19.439], [1.544, 1.991, 13.467], [4.424, 8.768, 17.526], [7.808, 7.884, 19.378], [2.187, 0.206, 17.785], [7.787, 4.31, 18.17], [0.151, 2.783, 16.952], [5.296, 4.738, 12.226], [8.963, 0.275, 11.451], [6.589, 6.23, 16.074], [3.085, 2.083, 15.98], [6.744, 7.115, 11.953], [9.665, 0.234, 17.871], [9.965, 7.292, 13.593], [1.585, 2.994, 11.741], [9.752, 5.142, 18.03], [2.72, 10.492, 11.289], [5.233, 1.531, 10.064], [2.653, 3.6, 14.644], [5.251, 1.652, 15.767], [2.458, 10.038, 13.164], [0.878, 6.068, 12.997], [9.725, 4.33, 15.864], [7.9, 4.828, 16.253], [5.562, 5.731, 14.521], [0.705, 9.182, 18.354], [3.69, 8.63, 14.248], [3.596, 4.771, 16.076]]}, "run_times": ["melt and quench of 2 cells with the learned potential PET-MAD, 64 runs (171 atoms): 2,186 to 6,576 s each on 4 vCPUs (AMD EPYC, Intel Xeon).", "r²SCAN relaxation, 127 runs (171 atoms): 106 to 808 s each on 16 vCPUs (AMD EPYC, Intel Xeon).", "HSE06 single point, 4 runs (171 atoms): 643 to 748 s each on 16 vCPUs (AMD EPYC)."]}